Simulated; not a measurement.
{"formula": "CaGe(BO3)2", "space_group": "R-3", "property": "spin–orbit splittings at the band edges", "method": {"name": "r²SCAN with spin–orbit coupling", "program": "dft", "known_error": "In our tests on 11 semiconductors with no atom heavier than tellurium, r²SCAN's split-off energies were typically 5% under the measured ones (in Carrier and Wei, arXiv:cond-mat/0403409), while its gaps are usually too narrow, and its spin splittings have had only one test against measurement (Sakano et al., arXiv:1205.3005)."}, "notes": ["The bands, and so the gap, were made self-consistent with spin–orbit coupling, with no atom moved.", "The crystal has an inversion, which with time reversal keeps every level twofold, so no band's spins are split.", "Coordinates of k are in the reciprocal axes of the conventional cell.", "The remaining notes are on the crystal's structure and ground state.", "The gap in r²SCAN is typically 20 to 30% too narrow, by our tests."], "values": {"r²SCAN_gap_without_the_coupling_eV": 5.5, "r²SCAN_gap_with_the_coupling_eV": 5.5, "valence_top_at": "near k = (0.47, 0.05, 0.2)", "conduction_bottom_at": "zone-boundary point k = (0, 0, 1.5)", "valence_spin_splitting_meV": 0, "valence_spin_splitting_coefficient_α_eV_Å": 0, "conduction_spin_splitting_meV": 0, "conduction_spin_splitting_coefficient_α_eV_Å": 0}, "structure": {"cell": {"a": 4.708, "c": 15.637}, "sites": [["Ca", "3a", 0, 0, 0], ["Ge", "3b", 0, 0, 0.5], ["B", "6c", 0, 0, 0.2335], ["O", "18f", 0.0207, 0.4013, 0.9042]], "relaxed_in": "r²SCAN", "starting_structure": "a calculated one, made by putting other elements into a structure from the Materials Project or the Crystallography Open Database and relaxing it with the learned potential PET-OMat"}, "ground_state": {"method": "r²SCAN", "program": "dft", "energy_above_hull_meV_per_atom": 6, "magnetic_order": "none"}, "notes_on_the_results": {"notes": ["Without the coupling, neither edge is a threefold level that lies clear of the other bands, so no split-off energy is given."]}, "run_times": {"this_property": ["r²SCAN+SOC single point with band energies (10 atoms, 100 k-points, with a search for the band edges over many further k-points): 13 s on 16 vCPUs (AMD EPYC)."]}}